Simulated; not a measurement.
{"formula": "Rb2AgHg", "space_group": "P2_1/m", "property": "orbital make-up of the electronic states", "method": {"name": "r²SCAN, with Löwdin's projections of the states", "program": "our DFT code", "known_error": "In our tests on 61 crystals, our DFT code and VASP agreed within 0.05 eV on a centre and 1 point on a share nine times in ten, but another choice of orbitals often changes a share by 10 to 60% of itself, and typically moves a centre by 0.1 eV, or by 0.3 for an early metal's d and 0.7 for a metal's p."}, "notes": ["Our DFT code projects the states on free atoms' orbitals, made orthogonal by Löwdin's method, and our own script averages over energy, so counts and shares are approximate.", "A shell's centre is the mean energy of the middle 80% of its filled states, over all its element's atoms, and its marks are the means around their 10% and 90% points. Its count includes its share of the bonds, so a formally empty shell has one too.", "Energies are from the Fermi level, and states are counted down to −12 eV, or −17 for Rb 4p and Hg 5d. A shell may have gaps between its marks, so its centre is a mean and needn't be a level. Weight in a distant band can pull a mark far out, and the centre too.", "Densities of states are of both spins, and are converged to about 5%, except beside narrow peaks and in dips. Those at the Fermi level are averaged over about 0.1 eV, so beside a steep edge they take in its tail.", "The empty d shell of Rb isn't projected on, though those of Ca, Sr and Ba are. So the other atoms' figures take in part of that weight, and can read up to about a fifth higher than they would beside one of those three.", "These states are calculated without spin–orbit coupling, which would split Hg 5d and Rb 4p."], "caution": "Some of these results are doubtful; see the notes after them.", "structure": {"cell": {"a": 6.985, "b": 4.976, "c": 10.12, "beta": 108.23}, "sites": [["Rb", "2e", 0.2143, 0.25, 0.4283], ["Rb", "2e", 0.7199, 0.25, 0.9271], ["Ag", "2e", 0.1697, 0.25, 0.7783], ["Hg", "2e", 0.6642, 0.25, 0.277]], "relaxed_in": "r²SCAN", "starting_structure": "a calculated one from the Alexandria database"}, "values": {"filled_shells": {"Rb 4p": {"electrons_per_atom": 6.0, "centre_eV": -13.0, "lower_mark_eV": -13.1, "upper_mark_eV": -12.9}, "Ag 4d": {"electrons_per_atom": 9.9, "centre_eV": -4.55, "lower_mark_eV": -4.9, "upper_mark_eV": -4.3}, "Hg 5d": {"electrons_per_atom": 10.0, "centre_eV": -7.71, "lower_mark_eV": -7.8, "upper_mark_eV": -7.6}}, "states_at_the_fermi_level_per_eV_per_atom": 0.41, "mean_states_per_eV_per_atom_in_ranges_from_the_fermi_level": {"−1.5 to 0 eV": 0.28, "−0.3 to 0 eV": 0.41, "0 to 0.3 eV": 0.43, "0 to 1.5 eV": 0.64}, "shares_at_the_fermi_level_percent": {"Ag 4d": 1, "the rest": 99}, "states_at_the_fermi_level_per_eV_per_atom_of_its_element": {"Ag 4d": 0.01, "Hg 5d": 0.004}}, "ground_state": {"method": "r²SCAN", "program": "our DFT code", "energy_above_hull_meV_per_atom": 22, "magnetic_order": "none"}, "notes_on_the_results": {"notes": ["Within 1.5 eV of the Fermi level the density of states, per eV and atom and averaged over about 0.1 eV, is highest (0.94) at +1.20 eV. Within 1.5 eV of the Fermi level it is lowest (0.031) at −0.90 eV.", "The rest of the states lies in shells that aren't named, such as most elements' outer s, or in no orbital, as between the atoms. At the Fermi level it is so large that the named shells are a poor description. Most metals' empty p shells aren't projected on, so their neighbours' counts and shares take in part of that weight."]}, "run_times": {"this_property": ["Our DFT code, r²SCAN single point with density of states (8 atoms, 168 k-points, 910-point k-mesh for the density of states): 22 s on 16 vCPUs (AMD EPYC)."]}}